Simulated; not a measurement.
{"formula": "FeC4O4·2H2O", "space_group": "R-3", "property": "band gap and magnetic moments under pressure", "method": {"name": "r²SCAN+U+rVV10 (U = 2.5 eV on Fe), from cells of slightly less and more volume with the shape and atoms relaxed, at 0 K", "program": "dft", "known_error": "In our tests of r²SCAN on nine mostly stiff crystals without moments, the gap's dE/d ln V was on average 1.0 eV from the measured one and its dE/dP 7 meV per GPa, though a soft crystal's error per GPa can be many times that, and those tests say nothing of a magnet's slopes."}, "notes": ["The remaining notes are on the crystal's structure and ground state.", "In our tests on oxides, the gap in r²SCAN with a U missed measured ones by 0.5 eV on average, and was about as often too wide as too narrow.", "r²SCAN+U+rVV10 can choose the wrong magnetic order, or give one to a crystal that really has none."], "caution": "Some of these results are doubtful; see the notes after them.", "structure": {"cell": {"a": 11.507, "c": 14.278}, "sites": [["Fe", "9d", 0.5, 0, 0.5], ["H", "18f", 0.0239, 0.2267, 0.039], ["H", "18f", 0.0626, 0.1718, 0.1297], ["C", "18f", 0.0296, 0.4324, 0.9791], ["C", "18f", 0.0571, 0.5647, 0.9468], ["O", "18f", 0.0125, 0.8336, 0.9067], ["O", "18f", 0.0168, 0.6184, 0.3785], ["O", "18f", 0.0251, 0.8187, 0.2156]], "relaxed_in": "r²SCAN+U+rVV10 (U = 2.5 eV on Fe)", "starting_structure": "a measured one from the Crystallography Open Database"}, "values": {"gap_slope_with_pressure_meV_per_GPa": null, "gap_slope_with_log_volume_eV": null, "least_direct_gap_slope_with_log_volume_eV": null, "log_moment_slope_with_log_volume": -0.06, "hydrostatic_bulk_modulus_GPa": 38.4}, "ground_state": {"method": "r²SCAN+U+rVV10", "program": "dft", "energy_above_hull_meV_per_atom": 213, "band_gap_eV": 2.37, "magnetic_order": "ferrimagnetic", "kind_of_order_is_decided_in_this_method": false}, "notes_on_the_results": {"notes": ["With 2% less and more volume (steps of 0.02 in ln V), and the shape and atoms relaxed, in the same magnetic order, the pressure changes by +0.76 and −0.77 GPa, which is a bulk modulus of 38.4 GPa. Each 1% of volume changes a by 0.45% and c by 0.10%.", "The r²SCAN+U+rVV10 gap changes by −85 meV when squeezed and by +97 meV when stretched. Those make no single slope. The squeezed side alone gives a dE/d ln V of 4.23 eV and the stretched side 4.85, and neither counts as a result.", "The least direct gap changes by −85 meV when squeezed and by +97 meV when stretched. Those make no single slope. The squeezed side alone gives a dE/d ln V of 4.24 eV and the stretched side 4.85, and neither counts as a result.", "The integral of the spin density's size, which is 0.27 μB per atom, changes by +0.12% when squeezed and by −0.14% when stretched, so d ln m/d ln V is −0.06. The net moment doesn't change.", "The remaining notes are on the crystal's structure and ground state.", "The magnetic order is undecided, since the lowest states are too close to rank with confidence.", "The gap depends on the order: in r²SCAN+U+rVV10 and on the same k-points, another state, with opposed spins and no net moment, has a gap that is 0.18 eV wider."]}, "run_times": {"this_property": ["r²SCAN+U+rVV10 relaxation in a fixed cell, 11 runs (45 atoms, 81 k-points, spin-polarised): from 1.9 min (2 steps) to 32 min (15 steps) on 16 vCPUs, summing to 97 min.", "r²SCAN+U+rVV10 single point with band energies, 3 runs (45 atoms, 81 k-points, bands at 57 k-points, spin-polarised): 52 s to 1.7 min each on 16 vCPUs (AMD EPYC), summing to 4.0 min.", "Together these used 27 vCPU-hours."]}}